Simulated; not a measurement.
{"formula": "LaBO3", "space_group": "P2_1/m", "property": "dielectric response", "method": {"name": "r²SCAN perturbation theory, at 0 K", "program": "dft", "known_error": "In our tests against measurements, in r²SCAN, electronic permittivities of main-group and closed-shell compounds were typically 4% too high (65 crystals), and static ones under 20 were 4% off (85, mostly measured at room temperature)."}, "notes": ["The indices and the reflectance, at normal incidence, hold well below the gap and above the vibrations, and the polarisability is by Clausius and Mossotti's relation. A single permittivity is a mean over directions, and the single index and the reflectance follow from the mean electronic permittivity. The principal indices are listed lowest first, and the birefringence is their spread.", "Tensors have x along a and y in the plane of a and b, and a Born tensor is that of the atom at its site's listed position, with a row for each direction of the field. An element's sites are numbered in the structure's order.", "The listed frequencies are harmonic, at Γ and transverse, with each degenerate set given once. Stability away from Γ wasn't calculated.", "The remaining notes are on the crystal's structure and ground state.", "A real form can lie above another if it is made at high pressure or temperature. DFT can also misrank two forms, as r²SCAN puts rutile above anatase, and hcp Co above bcc.", "The gap in r²SCAN is typically 20 to 30% too narrow, by our tests."], "values": {"static_permittivity": 14.0, "electronic_permittivity": 3.49, "ionic_permittivity": 10.5, "refractive_index": 1.87, "principal_refractive_indices": [1.776, 1.897, 1.925], "birefringence": 0.149, "reflectance_below_the_gap": 0.091, "electronic_polarisability_Å3_per_formula_unit": 6.96, "static_permittivity_tensor": [[12.1, 0, 0.3], [0, 17.5, 0], [0.3, 0, 12.3]], "electronic_permittivity_tensor": [[3.48, 0, 0.27], [0, 3.6, 0], [0.27, 0, 3.39]], "born_charges_e": [{"site": "La", "mean": 4.16, "tensor": [[4.31, 0, 0.23], [0, 4.07, 0], [0.18, 0, 4.11]]}, {"site": "B", "mean": 2.07, "tensor": [[1.86, 0, 1.12], [0, 2.85, 0], [1.28, 0, 1.49]]}, {"site": "O1", "mean": -2.06, "tensor": [[-1.82, 0, -0.8], [0, -1.88, 0], [-0.84, 0, -2.49]]}, {"site": "O2", "mean": -2.08, "tensor": [[-2.17, -0.39, -0.27], [-0.43, -2.52, -0.03], [-0.31, -0.1, -1.56]]}], "infrared_active_frequencies_cm-1": [88, 187, 192, 220, 227, 326, 577, 623, 743, 954, 1237, 1261], "permittivity_that_each_adds": [1.27, 2.81, 3.02, 2.34, 0.09, 0.35, 0.01, 0.03, 0.07, 0.01, 0.23, 0.23], "other_optical_frequencies_cm-1": [86, 94, 138, 180, 190, 201, 254, 312, 320, 593, 601, 753, 955, 1271, 1273], "highest_polar_longitudinal_frequency_cm-1": 1384}, "measured": ["Measured on LaBO3 (Pnma): refractive index 1.856 (at 589 nm, middle principal value).", "Measured on LaBO3 (Pnma): refractive index 1.8 (at 589 nm, least principal value).", "Measured on LaBO3 (Pnma): static permittivity 12.5 (ceramic, microwave frequency, sintered at about 1200 C)."], "structure": {"cell": {"a": 4.188, "b": 5.09, "c": 6.339, "beta": 107.87}, "sites": [["La", "2e", 0.12, 0.25, 0.2756], ["B", "2e", 0.4974, 0.25, 0.753], ["O", "2e", 0.8264, 0.25, 0.8836], ["O", "4f", 0.3421, 0.0173, 0.6721]], "relaxed_in": "r²SCAN", "starting_structure": "a measured one from the Crystallography Open Database"}, "ground_state": {"method": "r²SCAN", "program": "dft", "energy_above_hull_meV_per_atom": 16, "magnetic_order": "none"}, "notes_on_the_results": {"notes": ["Of the 10.5 that the ions add to the mean permittivity, 3.02 comes from the vibration at 192 cm⁻¹ (kinetic energy 71% O and 23% La), 2.81 from that at 187 cm⁻¹ (58% O, 30% La and 12% B) and 2.34 from that at 220 cm⁻¹ (64% O and 27% La). The lowest vibration that adds 0.1 or more is at 88 cm⁻¹ (95% O), and adds 1.27. The polar vibrations' mean frequency, weighted by what each adds and taken over inverse squares, is 165 cm⁻¹.", "The lowest optical vibration's kinetic energy is 71% La and 25% O, and the highest one's 73% B and 27% O.", "The structure's symmetry forbids piezoelectricity.", "The remaining notes are on the crystal's structure and ground state.", "The crystal lies 16 meV per atom above another structure of this formula, a measured one (COD 2208746) in space group Pnma."]}, "run_times": {"this_property": ["r²SCAN DFPT Γ-point phonons, permittivity and Born charges with their ground state (10 atoms, 72 k-points, further k-points of its own for the field's response): 13 s on 16 vCPUs (AMD EPYC)."]}}